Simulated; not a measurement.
{"formula": "NbP2S8", "space_group": "P-4n2", "property": "electronic permittivity and Born charges", "method": {"name": "HSE06 perturbation theory, with the ions held, on the structure from r²SCAN", "program": "dft", "known_error": "In our tests of HSE06 on 19 crystals without moments, the electronic permittivity was typically 2% from the measured one, and at worst 35% too low."}, "notes": ["The indices and the reflectance, at normal incidence, hold well below the gap and above the vibrations, and the polarisability is by Clausius and Mossotti's relation. A single permittivity is a mean over directions, and the single index and the reflectance follow from the mean electronic permittivity. The principal indices are listed lowest first, and the birefringence is their spread.", "Tensors have x along a and y in the plane of a and b, and a Born tensor is that of the atom at its site's listed position, with a row for each direction of the field. An element's sites are numbered in the structure's order.", "The structure's stability wasn't tested in HSE06.", "The remaining notes are on the crystal's structure and ground state.", "The gap in r²SCAN is typically 20 to 30% too narrow, by our tests."], "caution": "The crystal's structure or ground state is in some doubt; see the notes after the results.", "structure": {"cell": {"a": 12.155, "c": 7.579}, "sites": [["Nb", "4f", 0.0832, 0.4168, 0.25], ["P", "8i", 0.075, 0.1737, 0.0746], ["S", "8i", 0.0095, 0.7762, 0.2863], ["S", "8i", 0.0214, 0.8537, 0.8456], ["S", "8i", 0.0582, 0.5591, 0.4868], ["S", "8i", 0.1843, 0.2874, 0.0089]], "relaxed_in": "r²SCAN", "starting_structure": "a measured one from the Crystallography Open Database"}, "values": {"electronic_permittivity": 4.64, "refractive_index": 2.15, "principal_refractive_indices": [1.921, 2.261, 2.261], "birefringence": 0.34, "reflectance_below_the_gap": 0.134, "electronic_polarisability_Å3_per_formula_unit": 36.6, "electronic_permittivity_tensor": [[5.11, 0, 0], [0, 5.11, 0], [0, 0, 3.69]], "born_charges_e": [{"site": "Nb", "mean": 1.68, "tensor": [[1.96, 0.07, 0.45], [0.07, 1.96, 0.45], [0.72, 0.72, 1.13]]}, {"site": "P", "mean": 2.69, "tensor": [[2.12, -0.4, 1.48], [0.11, 4.26, 1.02], [0, 1.1, 1.69]]}, {"site": "S1", "mean": -1.03, "tensor": [[-0.58, 0.02, 0.15], [-0.04, -1.69, 0.66], [-0.23, 0.68, -0.82]]}, {"site": "S2", "mean": -1.18, "tensor": [[-2.01, -0.38, 0.8], [-0.63, -0.88, 0.08], [0.54, 0.19, -0.64]]}, {"site": "S3", "mean": -0.19, "tensor": [[-0.06, 0.08, -0.02], [-0.05, -0.25, -0.2], [-0.21, -0.51, -0.25]]}, {"site": "S4", "mean": -1.14, "tensor": [[-0.89, -0.22, 0.08], [-0.28, -1.97, -0.59], [0.13, -0.51, -0.55]]}]}, "ground_state": {"method": "r²SCAN", "program": "dft", "energy_above_hull_meV_per_atom": 0, "magnetic_order": "none"}, "notes_on_the_results": {"notes": ["The remaining notes are on the crystal's structure and ground state.", "Its volume ends 7% larger than in the measured structure from which it began, which is beyond the usual error."]}, "run_times": {"this_property": ["HSE06 single point (44 atoms, 4 k-points): 34 s on 16 vCPUs (AMD EPYC).", "HSE06 DFPT permittivity and Born charges with their ground state (44 atoms, 4 k-points, further k-points of its own for the field's response): 96 s on 32 vCPUs (AMD EPYC).", "Together these used 60 vCPU-minutes."]}}